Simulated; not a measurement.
{"formula": "C24H34N2O2Si2", "space_group": "P-1", "property": "band gap", "method": {"name": "HSE06, without phonons or spin–orbit coupling, but for the values that name the coupling", "program": "dft", "known_error": "In our tests on crystals of molecules or rare-gas atoms, HSE06's gap was 2 to 4.6 eV narrower than our G₀W₀'s and 3.8 narrower than one measured band gap, though 0.3 above one edge of absorption."}, "notes": ["Coordinates of k are in the reciprocal axes of the conventional cell."], "values": {"band_gap_eV": 5.07, "gap_type": "direct", "valence_top_at": "zone-boundary point k = (0, 0, 0.5)", "conduction_bottom_at": "zone-boundary point k = (0, 0, 0.5)", "least_direct_gap_eV": 5.07, "band_gap_with_spin_orbit_eV": 5.07}, "structure": {"cell": {"a": 6.204, "b": 9.199, "c": 10.544, "alpha": 87.51, "beta": 73.05, "gamma": 82.98}, "sites": [["N", "2i", 0.1983, 0.1046, 0.1152], ["H", "2i", 0.0519, 0.8606, 0.0611], ["H", "2i", 0.024, 0.3784, 0.5541], ["H", "2i", 0.097, 0.2847, 0.8549], ["H", "2i", 0.1345, 0.9467, 0.3424], ["H", "2i", 0.1724, 0.6081, 0.2294], ["H", "2i", 0.1783, 0.4492, -0.0063], ["H", "2i", 0.1876, 0.2227, 0.5961], ["H", "2i", 0.1864, 0.7281, 0.7035], ["H", "2i", 0.2306, 0.0405, 0.7435], ["H", "2i", 0.246, 0.3992, 0.6251], ["H", "2i", 0.2602, 0.6736, 0.535], ["H", "2i", 0.3002, 0.9702, 0.8853], ["H", "2i", 0.3033, 0.8497, 0.5744], ["H", "2i", 0.3429, 0.025, 0.3915], ["H", "2i", 0.4216, 0.8466, 0.1414], ["H", "2i", 0.4547, 0.5715, 0.1299], ["H", "2i", 0.485, 0.7782, 0.2866], ["Si", "2i", 0.4, 0.3376, 0.3884], ["C", "2i", 0.1119, 0.1836, 0.9119], ["C", "2i", 0.1703, 0.2181, 0.0351], ["C", "2i", 0.1945, 0.3345, 0.5565], ["C", "2i", 0.2024, 0.36, 0.061], ["C", "2i", 0.2629, 0.1269, 0.2224], ["C", "2i", 0.272, 0.3825, 0.1716], ["C", "2i", 0.2899, 0.0701, 0.8261], ["C", "2i", 0.2961, 0.9932, 0.305], ["C", "2i", 0.3045, 0.2646, 0.2547], ["C", "2i", 0.3102, 0.7349, 0.6062], ["C", "2i", 0.3229, 0.5271, 0.2102], ["C", "2i", 0.4767, 0.8767, 0.2253], ["O", "2i", 0.3968, 0.5084, 0.3264]], "relaxed_in": "r²SCAN+rVV10", "starting_structure": "a measured one from the Crystallography Open Database"}, "ground_state": {"method": "r²SCAN+rVV10", "program": "dft", "energy_above_hull_meV_per_atom": 180, "band_gap_eV": 4.1, "magnetic_order": "none"}, "notes_on_the_results": {"notes": ["Spin–orbit coupling doesn't change the gap in r²SCAN on this structure, and so is taken not to change HSE06's."]}, "run_times": {"this_property": ["HSE06 single point with band energies (64 atoms, 12 k-points, bands at 6 k-points): 24 s on 16 vCPUs (AMD EPYC).", "r²SCAN single point, 2 runs (64 atoms): 4 s (20 k-points) and 11 s (72 k-points) on 16 vCPUs (AMD EPYC).", "r²SCAN single point with band energies, 2 runs (64 atoms, 20 k-points): 11 s (bands at 24 k-points) and 31 s (bands at 104 k-points) on 16 vCPUs (AMD EPYC).", "r²SCAN+SOC single point with band energies (64 atoms, 20 k-points, with a search for the band edges over many further k-points): 25 s on 16 vCPUs (AMD EPYC).", "Together these used 28 vCPU-minutes.", "Of these, the runs added for a study of the band edges with spin–orbit coupling (methods run: r²SCAN, r²SCAN+SOC) used 22 vCPU-minutes.", "A calculation may also rest on runs that weren't added for it."]}}